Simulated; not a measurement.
{"formula": "RbSbBrF3", "space_group": "P-1", "property": "point defect", "of": {"defect": "interstitial Br"}, "method": {"name": "HSE06 supercell at one k-point, with the atoms held where r²SCAN left them after a search in PBEsol, and corrected for its size", "program": "VASP 6.6.1, with our DFT code for the band gap and the permittivities, and pydefect 0.10.1 for the correction"}, "notes": ["Charges from +1 to −1 were calculated, in a supercell of 48 atoms whose images lie 9.8 Å apart. There, at one mean-value k-point, away from Γ, VASP relaxed twelve defect structures with PBEsol, and then, with r²SCAN, the best at each charge that the defect held. A relaxation stops, often at its first step in the second functional, once it is predicted to gain under 4 meV more in the first or 8 meV in the second, and that gain is counted. One that runs out of steps may have up to 50 meV left. The size correction (after Kumagai and Oba) uses a static permittivity of 5.6 to 10.1 by axis.", "Each charge's spin was chosen at a k-point that splits degenerate levels, and in PBEsol unless another came close there, so a higher one may be the true one. Only its likeliest places were calculated, so a lower one may have been missed. Only the nearest neighbours are listed, so longer bonds may be left out.", "The remaining notes are on the crystal's structure and ground state.", "The gap of a halide in r²SCAN is typically 25 to 35% too narrow, by our tests."], "caution": "Some of these results are doubtful; see the notes after them.", "structure": {"cell": {"a": 4.494, "b": 7.7, "c": 8.97, "alpha": 110.45, "beta": 100.04, "gamma": 104.07}, "sites": [["Rb", "2i", 0.0148, 0.189, 0.3504], ["Sb", "2i", 0.314, 0.6608, 0.2078], ["Br", "2i", 0.437, 0.2675, 0.0714], ["F", "2i", 0.2209, 0.2584, 0.6988], ["F", "2i", 0.305, 0.6232, 0.415], ["F", "2i", 0.3962, 0.9446, 0.3189]], "relaxed_in": "r²SCAN", "starting_structure": "a measured one from the Crystallography Open Database"}, "values": {"host_band_gap_eV": 4.77, "stable_charges": [1, 0, -1], "transition_levels": [{"charges": "+1/0", "above_valence_band_eV": 1.52, "below_conduction_band_eV": 3.25}, {"charges": "0/-1", "above_valence_band_eV": 1.66, "below_conduction_band_eV": 3.12}]}, "ground_state": {"method": "r²SCAN", "program": "our DFT code", "energy_above_hull_meV_per_atom": 0, "magnetic_order": "none"}, "notes_on_the_results": {"notes": ["VASP then ran HSE06 on three of the defect's structures and on the perfect cell, with the atoms held. Those are the states that were stable in r²SCAN or might become so, and the hybrid hasn't tested any other charge. The valence-band top is the perfect cell's highest level, moved by r²SCAN's step from its k-point to the true top, and the gap of 4.8 eV is HSE06's by our DFT code. These values leave out spin–orbit coupling, which narrows the ground state's gap by 0.08 eV.", "As the Fermi level rises through the gap, the defect's charge goes from +1 to 0, then −1. (+1/0) lies 1.52 eV above the valence-band top and 3.25 eV below the conduction-band bottom. (0/−1) lies 1.66 eV above the valence-band top and 3.12 eV below the conduction-band bottom.", "Counting from the valence-band top, the study from r²SCAN's energies, in the same gap, has (+1/0) at 1.43 eV; (0/−1) at 1.63 eV.", "At a charge of −1, it has 2 Sb at 2.84 to 3.52 Å, 2 F at 3.05 to 3.45 Å, 3 Rb at 3.27 to 3.94 Å and 3 Br at 3.34 to 3.39 Å, and 2 Br atoms have moved 0.9 to 1.0 Å away from it. At a charge of 0, with one unpaired electron and 75% of the atoms' spin on two Br, it has 3 Br at 2.89 to 3.44 Å, 2 Sb at 3.18 to 3.37 Å, 1 F at 3.18 Å and 1 Rb at 3.21 Å, and 2 Br atoms have moved 0.7 Å away from it. At a charge of +1, it has 2 Br at 2.47 to 2.67 Å, and one Br atom has moved 0.9 Å away from it.", "At a charge of +1 and −1 at least one starting structure didn't settle, or rearranged the whole cell, and is left out.", "The charge 0 is stable by only 0.07 eV, which is within this method's error, so it may not be stable at all. HSE06 often makes so wide a gap too narrow, by a few tenths of an eV or, in the widest, by over 2 eV, so levels may lie further from one edge or both than is given, and one just inside the true gap may be missed."], "on_the_method": {"known_error": "This sort of defect wasn't checked systematically, but donors' levels deeper than 0.1 eV were 0.3 eV from measured ones on average, and anion vacancies' 0.5 eV."}}, "run_times": {"this_property": ["Our DFT code, r²SCAN single point (12 atoms, 45 k-points): 10 s on 4 vCPUs (Intel Xeon).", "Our DFT code, r²SCAN single point (12 atoms, 168 k-points): 9 s on 16 vCPUs (AMD EPYC).", "Our DFT code, HSE06 single point with band energies (12 atoms, 24 k-points, bands at 5 k-points): 96 s on 16 vCPUs (AMD EPYC).", "Our DFT code, r²SCAN single point with band energies (12 atoms, 84 k-points, bands at 4 k-points): 15 s on 4 vCPUs (Intel Xeon).", "Our DFT code, r²SCAN DFPT Γ-point phonons, permittivity and Born charges with their ground state (12 atoms, 45 k-points, further k-points of its own for the field's response): 31 s on 16 vCPUs (AMD EPYC).", "pydefect, finite-size charge corrections, 14 runs: 2 to 3 s each on 4 vCPUs (AMD EPYC), summing to 29 s.", "Its runs, timed or not, include those on the perfect crystal, and the semilocal search for the defect's structures."]}}